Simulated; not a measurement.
{"material": "amorphous SiO₂/largely crystalline HfO₂ with an oxide layer of 50% In and 50% U", "family": "dipole layers between amorphous silica and largely crystalline hafnia", "design": {"dopant": "U", "codopant": "In", "share": 50}, "added_cations_1e14_per_cm2": {"In": 3.63, "U": 3.63}, "method": "Learned potentials made this structure. NEP89 quenched the two films, and PET-MAD relaxed them, and then, with every mass set to 25 u, melted the middle of the stack at 5000 K, held it at 3200 K for 4.5 ps, cooled it to 1400 K in 9 ps and then to 100 K, and relaxed it. r²SCAN at 500 eV (PAW, Γ point, dipole correction) then relaxed it for up to 12 steps, towards 0.12 eV/Å. Atoms tagged 0 stayed where the potentials put them, and those tagged 2 moved as one body. The undoped stacks' and crystalline oxides' values were calculated beforehand in the DFT code, with the same PAW files. A threshold shift is the vacuum step of a blank, which is the same stack with a layer of HfO₂, less this stack's.", "check_against_measurements": "This method missed its check: for six elements, differences between mean shifts were 0.32 V off, where 0.25 was allowed and predicting no change gives 0.44. That supports a large change's direction, and not its size. The other quantities are unchecked. No measured shift was compared for In. No measured shift was compared for U.", "limits": "There is no silicon channel, gate metal or fixed charge, and the layer was put at the interface by hand. The potentials have no explicit long-range electrostatics. PET-MAD's energies favour large dipoles more than r²SCAN's do, so it probably exaggerates differences between layers. The slab's free faces can set its gap. The melt's height is fixed by an assumed volume for each oxide, which the added thickness mostly repeats.", "note": "This is one small glass. Its step scatters from glass to glass by 0.6 to 1.2 V, depending on the layer, so only the mean of many is a prediction. A state's shares are as the DFT code divides it among the atoms, and another division would give other shares.", "zero_of_the_shifts": "The blank only adds HfO₂ to HfO₂, which should shift nothing, yet its vacuum step lies 0.26 ± 0.05 V from that of the stack with no layer, for an unknown cause. So the zero of these shifts is unsure by about that much, and those from the blank were mostly more negative than the measured ones. This layer's mean shift is negative from the blank and positive from the stack with no layer, so the calculation doesn't show which way it moves a threshold.", "threshold_shift_of_all_cells_V": {"mean": -0.14, "standard_error": 0.062, "cells": 125, "mean_from_the_stack_with_no_layer": 0.115}, "r2SCAN": {"vacuum_step_hafnia_less_silica_eV": -1.231, "slab_gap_eV": 1.774, "highest_filled_state_shares": {"O": 0.96, "Si": 0.0, "Hf": 0.04, "In": 0.0, "U": 0.0}, "lowest_empty_state_shares": {"O": 0.13, "Si": 0.0, "Hf": 0.0, "In": 0.0, "U": 0.87}, "threshold_shift_V": -0.354, "largest_force_left_eV_per_angstrom": 0.342, "dopants": {"In": {"effective_coordination_number": 5.28, "oxygen_bond_angstrom": 2.153, "share_of_its_oxygens_on_Si": 0.22, "share_of_its_oxygens_on_Hf": 0.78}, "U": {"effective_coordination_number": 4.27, "oxygen_bond_angstrom": 2.001, "share_of_its_oxygens_on_Si": 0.29, "share_of_its_oxygens_on_Hf": 0.35}}, "Si_O_Si_bridges": 43, "oxygens_on_one_Si": 10, "O_O_bonds": 0}, "structure_from_the_learned_potentials": {"cell_angstrom": [10.5, 10.5, 30.0], "elements": "O O Si O O O O Si O O O Si O O O Si O Si Si O O O O O O O Si O Si Si O O O Si O O Si O Si O Si O O O O Si O O Si O Si O O O O Si O O Si O O Si Si O O Si Si O Si Si O O O Hf O Hf O Hf Hf Hf Hf Hf O O O O O Hf O O O O O O O Hf O Hf O Hf O Hf O O Hf O Hf O Hf O O O Hf O O O O Hf O O O O O Hf O Hf Hf O O O Hf O Hf O O O O Hf O Hf O O O O O O In O In O O O U In U U O O O O O O O O O O U In O O", "tags": "01110110011110011111010011011001010100000110011000001100011110110000110111122212122222121112121122212221112212111122212212121121121111112222212111111111111111111111111111", "positions_angstrom": [[8.967, 6.445, 8.449], [8.686, 9.314, 12.691], [1.6, 3.75, 12.121], [5.016, 6.801, 9.958], [9.405, 0.626, 8.335], [9.389, 6.103, 13.095], [9.172, 4.939, 10.593], [9.169, 3.607, 6.58], [5.308, 5.463, 5.621], [7.242, 0.948, 13.892], [5.542, 9.238, 10.624], [6.002, 7.707, 10.845], [2.823, 7.679, 11.728], [7.286, 8.563, 8.213], [1.901, 3.538, 7.862], [10.034, 10.073, 12.151], [7.263, 0.482, 9.808], [2.058, 4.346, 9.244], [8.834, 0.08, 9.708], [2.733, 9.615, 9.982], [4.008, 9.13, 7.702], [3.639, 4.72, 9.412], [6.119, 5.39, 8.054], [0.86, 5.498, 9.122], [2.874, 10.142, 12.657], [4.767, 0.736, 14.428], [3.455, 10.267, 8.697], [7.877, 4.076, 12.889], [2.314, 9.213, 11.492], [6.698, 5.622, 6.502], [3.082, 10.198, 5.54], [9.597, 0.653, 11.008], [2.336, 0.606, 7.874], [5.75, 1.448, 13.333], [7.866, 4.524, 6.155], [2.391, 2.695, 12.963], [9.377, 0.523, 6.708], [7.292, 7.122, 6.146], [1.704, 3.716, 6.259], [3.676, 7.601, 5.406], [1.979, 0.696, 6.279], [0.016, 3.826, 12.519], [5.814, 7.334, 12.386], [3.804, 6.419, 7.586], [4.608, 0.813, 9.22], [2.55, 6.681, 12.95], [5.6, 3.06, 13.497], [8.884, 2.026, 6.256], [8.414, 7.812, 9.124], [9.402, 3.874, 8.165], [4.685, 5.792, 8.777], [0.396, 0.261, 6.131], [1.679, 3.448, 10.52], [9.382, 0.774, 15.966], [2.661, 4.949, 5.697], [9.754, 5.168, 9.07], [0.123, 4.007, 5.898], [5.565, 1.093, 11.766], [6.702, 4.136, 14.023], [7.048, 3.585, 15.541], [7.531, 7.384, 10.433], [7.172, 8.71, 6.579], [9.211, 4.744, 12.215], [2.255, 5.227, 12.374], [8.358, 9.813, 6.21], [4.127, 9.036, 6.085], [3.829, 6.07, 6.003], [2.122, 2.226, 5.703], [5.398, 7.027, 13.898], [5.739, 0.315, 10.352], [5.762, 9.239, 5.913], [9.344, 9.008, 9.624], [4.81, 0.928, 17.422], [2.196, 2.589, 17.393], [2.1, 0.948, 18.648], [3.949, 9.433, 23.059], [0.448, 5.552, 24.539], [2.196, 1.596, 24.162], [3.874, 10.161, 18.907], [7.445, 4.189, 23.069], [5.743, 7.823, 20.476], [2.198, 6.848, 24.167], [9.187, 5.599, 22.587], [7.449, 7.996, 24.594], [9.185, 0.348, 22.576], [0.447, 7.994, 24.59], [3.915, 9.126, 20.877], [0.447, 4.186, 23.064], [7.463, 9.081, 20.937], [0.964, 8.114, 16.516], [7.517, 2.009, 17.461], [5.7, 8.318, 22.778], [2.13, 8.883, 18.973], [2.196, 5.598, 22.584], [9.154, 6.221, 19.04], [5.744, 2.467, 20.668], [7.445, 2.744, 24.592], [7.447, 9.435, 23.059], [9.194, 3.072, 22.775], [9.187, 7.738, 20.527], [9.196, 8.318, 22.775], [0.446, 9.434, 23.06], [7.442, 0.302, 24.533], [1.466, 5.648, 16.033], [5.225, 9.965, 15.919], [0.46, 6.619, 20.677], [9.193, 1.598, 24.161], [5.695, 3.072, 22.778], [0.442, 10.31, 19.321], [5.698, 5.6, 22.585], [5.833, 3.677, 18.983], [7.334, 1.339, 20.168], [0.362, 4.961, 19.261], [5.826, 6.243, 19.034], [3.948, 0.299, 24.532], [2.199, 3.069, 22.772], [0.447, 2.742, 24.584], [9.177, 2.355, 20.414], [5.694, 0.349, 22.574], [3.948, 7.993, 24.589], [9.952, 3.356, 15.184], [2.197, 8.319, 22.775], [9.524, 1.141, 18.711], [5.699, 6.848, 24.172], [5.708, 9.212, 18.958], [3.997, 5.014, 19.192], [5.695, 1.594, 24.162], [1.257, 7.162, 13.854], [2.264, 3.716, 19.345], [0.439, 0.301, 24.532], [7.457, 5.182, 19.51], [0.44, 1.307, 20.732], [2.192, 7.616, 20.573], [4.18, 3.908, 20.967], [0.461, 9.119, 20.976], [7.114, 9.978, 16.55], [7.444, 5.552, 24.549], [9.196, 6.849, 24.171], [3.944, 2.741, 24.591], [3.947, 4.185, 23.066], [2.194, 0.346, 22.579], [5.726, 8.304, 14.828], [3.947, 5.551, 24.541], [4.111, 6.41, 17.166], [0.13, 3.895, 20.906], [9.061, 5.636, 16.165], [7.602, 10.296, 18.682], [9.242, 8.334, 15.21], [1.992, 0.975, 13.901], [9.316, 9.042, 18.959], [7.46, 3.791, 21.019], [2.094, 6.169, 18.812], [8.52, 10.014, 14.689], [5.611, 2.834, 16.976], [9.054, 2.806, 16.646], [10.302, 6.311, 14.987], [7.455, 6.653, 20.877], [0.482, 3.585, 17.57], [10.485, 0.306, 13.533], [3.775, 6.755, 14.03], [0.692, 9.125, 11.583], [4.19, 1.284, 20.202], [2.023, 1.54, 15.816], [3.931, 6.621, 20.537], [3.7, 9.183, 16.932], [6.125, 5.624, 14.272], [2.557, 7.298, 16.856], [2.329, 2.17, 20.743], [8.922, 3.738, 18.904], [3.819, 3.771, 17.275]]}, "structure_after_r2SCAN": {"cell_angstrom": [10.5, 10.5, 30.0], "elements": "O O Si O O O O Si O O O Si O O O Si O Si Si O O O O O O O Si O Si Si O O O Si O O Si O Si O Si O O O O Si O O Si O Si O O O O Si O O Si O O Si Si O O Si Si O Si Si O O O Hf O Hf O Hf Hf Hf Hf Hf O O O O O Hf O O O O O O O Hf O Hf O Hf O Hf O O Hf O Hf O Hf O O O Hf O O O O Hf O O O O O Hf O Hf Hf O O O Hf O Hf O O O O Hf O Hf O O O O O O In O In O O O U In U U O O O O O O O O O O U In O O", "tags": "01110110011110011111010011011001010100000110011000001100011110110000110111122212122222121112121122212221112212111122212212121121121111112222212111111111111111111111111111", "positions_angstrom": [[8.967, 6.445, 8.449], [8.838, 9.292, 12.751], [1.634, 3.545, 12.077], [5.026, 6.852, 9.903], [9.405, 0.626, 8.335], [9.537, 5.813, 13.203], [9.225, 4.934, 10.598], [9.169, 3.607, 6.58], [5.308, 5.463, 5.621], [7.038, 0.596, 14.086], [5.58, 9.25, 10.652], [6.018, 7.708, 10.818], [2.784, 7.381, 11.572], [7.286, 8.563, 8.213], [1.901, 3.538, 7.862], [10.179, 9.989, 12.077], [7.292, 0.488, 9.818], [2.062, 4.357, 9.229], [8.856, 0.072, 9.705], [2.789, 9.526, 9.964], [4.008, 9.13, 7.702], [3.64, 4.736, 9.428], [6.119, 5.39, 8.054], [0.86, 5.498, 9.122], [2.954, 9.737, 12.666], [4.616, 0.607, 14.272], [3.455, 10.267, 8.697], [7.9, 3.931, 12.715], [2.366, 8.96, 11.414], [6.698, 5.622, 6.502], [3.082, 10.198, 5.54], [9.664, 0.598, 11.007], [2.336, 0.606, 7.874], [5.748, 1.322, 13.335], [7.866, 4.524, 6.155], [2.482, 2.408, 12.737], [9.377, 0.523, 6.708], [7.292, 7.122, 6.146], [1.704, 3.716, 6.259], [3.676, 7.601, 5.406], [1.979, 0.696, 6.279], [0.033, 3.54, 12.391], [5.811, 7.261, 12.33], [3.804, 6.419, 7.586], [4.608, 0.813, 9.22], [2.578, 6.515, 12.913], [5.724, 2.915, 13.657], [8.884, 2.026, 6.256], [8.414, 7.812, 9.124], [9.402, 3.874, 8.165], [4.685, 5.792, 8.777], [0.396, 0.261, 6.131], [1.711, 3.417, 10.466], [9.798, 0.856, 15.77], [2.661, 4.949, 5.697], [9.754, 5.168, 9.07], [0.123, 4.007, 5.898], [5.623, 1.119, 11.744], [6.859, 4.049, 13.952], [7.472, 3.61, 15.408], [7.551, 7.39, 10.44], [7.172, 8.71, 6.579], [9.305, 4.564, 12.178], [2.235, 5.0, 12.558], [8.358, 9.813, 6.21], [4.127, 9.036, 6.085], [3.829, 6.07, 6.003], [2.122, 2.226, 5.703], [5.468, 6.919, 13.845], [5.76, 0.319, 10.333], [5.762, 9.239, 5.913], [9.35, 9.001, 9.616], [5.33, 0.928, 17.15], [2.678, 2.644, 17.187], [2.644, 1.016, 18.445], [4.49, 9.516, 22.838], [0.989, 5.635, 24.318], [2.737, 1.679, 23.941], [4.389, 10.209, 18.691], [7.986, 4.272, 22.848], [6.262, 7.883, 20.263], [2.739, 6.932, 23.946], [9.728, 5.682, 22.366], [7.99, 8.08, 24.372], [9.726, 0.431, 22.354], [0.988, 8.077, 24.368], [4.44, 9.196, 20.661], [0.988, 4.269, 22.843], [8.009, 9.168, 20.702], [1.382, 8.244, 16.309], [7.998, 1.963, 17.287], [6.241, 8.401, 22.557], [2.646, 8.946, 18.771], [2.737, 5.681, 22.362], [9.704, 6.289, 18.878], [6.278, 2.564, 20.468], [7.986, 2.827, 24.37], [7.988, 9.518, 22.838], [9.735, 3.155, 22.554], [9.725, 7.811, 20.324], [9.737, 8.402, 22.554], [0.987, 9.517, 22.839], [7.983, 0.385, 24.312], [1.727, 5.722, 16.012], [5.669, 9.98, 15.653], [1.001, 6.688, 20.504], [9.734, 1.681, 23.94], [6.236, 3.155, 22.556], [0.983, 10.38, 19.114], [6.24, 5.684, 22.364], [6.346, 3.762, 18.767], [7.871, 1.43, 20.003], [0.908, 5.072, 19.083], [6.334, 6.328, 18.815], [4.49, 0.382, 24.311], [2.74, 3.152, 22.551], [0.988, 2.825, 24.363], [9.715, 2.418, 20.238], [6.235, 0.432, 22.352], [4.489, 8.076, 24.368], [10.342, 3.602, 15.064], [2.738, 8.402, 22.554], [10.049, 1.218, 18.52], [6.24, 6.931, 23.95], [6.234, 9.278, 18.76], [4.501, 5.11, 18.945], [6.236, 1.678, 23.941], [1.318, 7.127, 13.775], [2.776, 3.799, 19.124], [0.98, 0.384, 24.31], [7.968, 5.28, 19.281], [0.988, 1.382, 20.52], [2.726, 7.698, 20.385], [4.693, 3.979, 20.742], [0.994, 9.194, 20.763], [7.623, 9.837, 16.378], [7.985, 5.635, 24.328], [9.737, 6.932, 23.95], [4.485, 2.824, 24.37], [4.488, 4.268, 22.845], [2.735, 0.429, 22.358], [5.846, 8.171, 14.779], [4.488, 5.634, 24.32], [4.509, 6.48, 16.967], [0.653, 3.967, 20.685], [9.327, 5.556, 16.341], [8.118, 10.353, 18.552], [9.422, 8.131, 15.169], [2.364, 0.767, 13.864], [9.861, 9.112, 18.746], [7.99, 3.894, 20.798], [2.599, 6.258, 18.621], [8.923, 10.0, 14.709], [6.1, 2.842, 16.837], [9.532, 2.942, 16.578], [10.483, 6.242, 15.031], [7.975, 6.736, 20.654], [0.948, 3.614, 17.41], [10.733, 0.184, 13.451], [3.829, 6.678, 13.979], [0.737, 8.972, 11.462], [4.754, 1.367, 19.936], [2.202, 1.558, 15.705], [4.456, 6.688, 20.32], [4.161, 9.238, 16.754], [6.197, 5.506, 14.169], [2.962, 7.388, 16.636], [2.883, 2.255, 20.523], [9.391, 3.785, 18.689], [4.304, 3.804, 17.036]]}, "run_times": ["melt and quench of 2 cells with the learned potential PET-MAD, 64 runs (170 atoms): 2,720 to 5,560 s each on 4 vCPUs (AMD EPYC, Intel Xeon).", "r²SCAN relaxation, 128 runs (170 atoms): 458 to 3,159 s each on 16 vCPUs (AMD EPYC, Intel Xeon).", "HSE06 single point, 4 runs (170 atoms): 828 to 1,350 s each on 16 vCPUs (AMD EPYC, Intel Xeon)."]}